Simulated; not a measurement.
{"formula": "MnZrF6", "space_group": "Fm-3m", "property": "band gap and magnetic moments under pressure", "method": {"name": "r²SCAN+U (U = 1.7 eV on Mn), from cells of slightly less and more volume with the shape and atoms relaxed, at 0 K", "program": "dft", "known_error": "In our tests of r²SCAN on nine mostly stiff crystals without moments, the gap's dE/d ln V was on average 1.0 eV from the measured one and its dE/dP 7 meV per GPa, though a soft crystal's error per GPa can be many times that, and those tests say nothing of a magnet's slopes."}, "notes": ["The remaining notes are on the crystal's structure and ground state.", "In our tests on five chlorides and bromides, the gap in r²SCAN with a U was up to 1.5 eV too narrow. We have tested no fluoride, whose gap may be several eV too narrow.", "r²SCAN+U can choose the wrong magnetic order, or give one to a crystal that really has none."], "caution": "Some of these results are doubtful; see the notes after them.", "values": {"gap_slope_with_pressure_meV_per_GPa": -96.0, "gap_slope_with_log_volume_eV": 7.38, "least_direct_gap_slope_with_log_volume_eV": 7.29, "log_moment_slope_with_log_volume": 0.02, "hydrostatic_bulk_modulus_GPa": 76.9}, "structure": {"cell": {"a": 8.249}, "sites": [["Mn", "4a", 0, 0, 0], ["Zr", "4b", 0.5, 0.5, 0.5], ["F", "24e", 0.2559, 0, 0]], "relaxed_in": "r²SCAN+U (U = 1.7 eV on Mn)", "starting_structure": "a calculated one from the Materials Project"}, "ground_state": {"method": "r²SCAN+U", "program": "dft", "energy_above_hull_meV_per_atom": 17, "band_gap_eV": 4.7, "magnetic_order": "antiferromagnetic"}, "notes_on_the_results": {"notes": ["With 2% less and more volume (steps of 0.02 in ln V), and the shape and atoms relaxed, in the same magnetic order, the pressure changes by +1.61 and −1.46 GPa, which is a bulk modulus of 76.9 GPa.", "The r²SCAN+U gap changes by −148 meV when squeezed and by +147 meV when stretched, so dE/d ln V is 7.38 eV and dE/dP is −96.0 meV per GPa.", "The least direct gap changes by −146 meV when squeezed and by +146 meV when stretched, so its dE/d ln V is 7.29 eV and its dE/dP is −94.8 meV per GPa.", "The integral of the spin density's size, which is 0.62 μB per atom, changes by −0.05% when squeezed and by +0.04% when stretched, so d ln m/d ln V is 0.02.", "Its elastic constants didn't settle whether the structure is mechanically stable, and these results are for it with its symmetry kept.", "The remaining notes are on the crystal's structure and ground state.", "The crystal lies 17 meV per atom above another structure of this formula, one from our own calculations in space group C2/m."]}, "run_times": {"this_property": ["r²SCAN+U relaxation in a fixed cell, 5 runs (16 atoms, 196 k-points, spin-polarised): from 11 s (2 steps) to 18 s (3 steps) on 16 vCPUs, summing to 74 s.", "r²SCAN+U single point with band energies, 3 runs (16 atoms, 196 k-points, bands at 21 k-points, spin-polarised): 11 to 12 s each on 16 vCPUs (AMD EPYC), summing to 34 s.", "Together these used 29 vCPU-minutes."]}}